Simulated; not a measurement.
{"film": "amorphous In–Ti oxide (In:Ti = 5:1)", "defect": "an oxygen vacancy", "series": "Oxygen vacancies in amorphous In–Ti oxide (In:Ti = 5:1), from site to site", "method": "Plane-wave PAW DFT in our DFT code, at the one k-point (¼, ¼, ¼) and at the film's own fixed lattice. r²SCAN found the structures, with the middle of a smooth cutoff at 330 eV in the searches and then at 540 eV. HSE06, DD-PBE0 and HISS are single points at those structures, at 510 eV. DD-PBE0 has 1/ε∞ = 0.24 of exact exchange, by the film's calculated ε∞, and HISS is a double range-separated hybrid. An even number of electrons was relaxed without spin, and then tested for a lower magnetic state in r²SCAN, but in the hybrids' single points only at saddles with a narrow gap, and where Ti has about a fifth or more of r²SCAN's highest filled level. \"HSE06, relaxed\" is no single point, but has each structure converged again in HSE06. At each charge DFT relaxed starting structures about the site, and for a full shell that stayed there a learned potential proposed more. The lowest form at the site was taken, which needn't be the lowest in the cell. Where hops were searched, it then settled, step by step, into any lower minimum that it reaches with its electrons kept, either over less than 0.2 eV or, if that minimum is no hop away, by a way no higher than its lowest hop. Values are for the settled form unless they say otherwise. No search was made for single electrons on one or two Ti ions, which r²SCAN may not hold. A vacancy lies at that O site of the perfect film which is left over when all O are matched to those by the least movement, so it can move while trapped electrons stay on some of the same metals. An ionised one often settles at another site, and its main level then includes that move. Annealing, which wasn't done, would let an ionised one find lower sites and the glass close up further about it, and so raise its levels. Where no other start held two electrons, some moved metals or an O by 1 to 3 Å to make room for them, and how fast such a form arises is unknown. A formation energy has the Fermi level at the conduction edge, counts O from ½O₂ and H from ½H₂ at rest, and has Kumagai and Oba's correction for a charge's images. A level (q/q′) is the Fermi level at which those charges tie. Levels are counted from the same method's conduction edge in the perfect cell, with its atoms at rest, so a negative one is in the gap and a positive one in the band. That edge is at Γ, from a 2×2×2 mesh. Electrons that spread over more than a quarter of the atoms are the band's, and give no value. Atoms' shares and charges, lengths and harmonic wavenumbers are r²SCAN's. A free energy adds the ideal gas and three modes for each atom that comes or goes, and no other change in the film's vibrations or edges. To see whether the glass itself had relaxed, each full shell's form was undone, with any missing O put back in the best of up to 25 holes. A form one hop away wasn't, and may include such a gain. It's the end of one of the lowest few hops, and others may end lower. A metal counts as bonded to O and to H within 2.65 and 2.45 Å for In and 2.55 and 2.3 Å for Ti. A bond to O is broken or made if it passes that by 0.15 Å on both sides. Coordinates are in Å from the O, the vacant site, the H or the middle of two H.", "film's_making": "The film is modelled by 6 cubic and periodic cells of 155 atoms, with no surface and no hydrogen of their own. They're fully oxidised (In at +3, Ti at +4), so no cation dopes them, and they have no carriers. A learned potential cooled each from a melt, at 30 K/ps from 1,900 to 700 K, at no pressure. Its cations began mixed at random, and cells so small can't show whether they would separate. 1 more of this film's cells was dropped for beginning to crystallise. r²SCAN relaxed the cells to zero pressure, though a cube keeps a shear stress, mostly of 1 to 2 GPa, and aged them: it put a vacancy (neutral, and +2) or a proton at each O, or a hydride beside each metal atom, relaxed, undid that and relaxed again, and kept forms that were over 0.04 eV lower with no O–O or metal–metal bond. A wider search can still find lower ones. A sputtered or ALD film isn't made so, and its structure may differ.", "known_errors": "A random sample of defects was repeated, across some tens of amorphous oxides of In or Sn with various other cations. At the same structures, 34 r²SCAN levels differed in VASP by 0.03 eV, and 70 formation energies by 0.05 (root mean squares; 2 and 4% of the gap). From each method's conduction edge, 136 levels lay on average 0.53 eV higher in r²SCAN than in the RPA with G₀W₀'s edge, and 0.38 higher in HSE06 (20 and 14% of G₀W₀'s gap). DD-PBE0's and HISS's differed from the RPA's by 2 and 4% of it (root mean squares), though their gaps are 19 and 23% wider. None of those was a one-electron level, or that of a hydroxyl's own search. The following tests are of the same methods in amorphous In–Ga–Zn oxides, and not in this film. At 34 sites r²SCAN's search was repeated with twice the effort and another seed. Of their 60 forms, 49 kept their energy within 0.05 eV. Seven came out lower, by up to 0.4 eV (about 30% of r²SCAN's gap), and four higher, by up to 0.75. Forms in five compositions were relaxed again in cells eight times as large, in r²SCAN at the lower cutoff and with no new search. Some bare vacancies then gave their electrons to the band, and fell by 0.4 to 1.5 eV (30% of r²SCAN's gap or more), so the small cell can hold forms that a film wouldn't. They were all three neutral ones whose filled level lay within 0.3 eV of the conduction edge, three of 13 from there to 0.7, and seven of nine at +1 within 0.6, but none of 13 deeper forms. With electrons kept at the defect, 39 levels moved by 0.05 eV (root mean square; 4% of that gap), and 81 formation energies by 0.06, but 20 others, in which more than five atoms move over 0.5 Å, by 0.18 (15%). Where the ionised vacancy barely stays at its site, how far it settles depends on the search. ", "lab_check": "Nothing that this method gives for defects in this film has been checked against measurements. Against six measured amorphous oxides with Sn or Mg, HSE06's gaps were on average 31% too narrow, and HISS's and DD-PBE0's 12 and 15% off (root mean squares). What follows is of the same method in oxides of In, Ga and Zn alone. We found no measured thermodynamic level or formation energy of this defect in an amorphous film, so those and their trends with composition are unchecked. In crystalline ZnO, each method makes the vacancy deep, with no stable +1 charge, as is observed. Its filled level's depth there was 32% (1.0 eV) less than its absorption peak's energy in HSE06, which misses our bar of 0.8 eV, and 9 to 11% less in DD-PBE0 and HISS. With no bar set, 53 neutral vacancies' filled levels in amorphous InGaZnO₄ were compared with the mean optical depths of states in two sorts of transistor, which were put down to vacancies only by comparison with DFT. On average HSE06's were 17 and 31% too shallow, DD-PBE0's 36 and 13% too deep, and HISS's within 15%. HSE06's gap of amorphous InGaZnO₄ is 21% under measured ones, and DD-PBE0's and HISS's are 8 to 9% over.", "cell": {"atoms": "In50 Ti10 O95", "side_Å": 12.64, "film's_density_g/cm³": 6.37}, "site": "cell 1, site 152 (In3), an O that was chosen at random, apart from its cell's others", "that_O_in_the_perfect_film": {"its_metals_(and_how_many_O_each_has)": "In at 2.12 Å (6 O), In at 2.14 Å (6 O), In at 2.15 Å (6 O)", "Bader_charge_e": -1.26, "electron's_potential_energy_over_the_mean_at_O_eV": 0.04, "atoms_within_3.5_Å_xyz": "O 0.00 0.00 0.00; In -1.10 1.16 1.39; In 1.87 1.03 0.14; In -1.07 0.21 -1.86; O -2.53 0.90 -0.33; In 1.29 -2.28 0.78; O 2.45 -0.62 1.21; O 0.90 2.01 1.88; O 0.48 -0.73 -2.98; O 2.61 0.43 -1.86; O 1.57 -2.67 -1.33; O -0.49 2.55 -2.19; O -1.20 3.19 0.55; O -2.30 -1.62 -2.00"}, "cell's_gap_eV": {"r²SCAN": 1.68, "HSE06": 2.63, "DD-PBE0": 3.25, "HISS": 3.52, "HSE06, relaxed": 2.71}, "calculated_static_permittivity_in_the_correction": 18.1, "charges": [{"charge": "+2", "starting_structures": "28, of which 4 went to another place or bonding", "has_settled_at_another_O_site": {"its_metals_(and_how_many_O_each_has)": "Ti at 1.81 Å (6 O), In at 2.18 Å (5 O), In at 2.20 Å (6 O)", "Bader_charge_e": -1.2, "electron's_potential_energy_over_the_mean_at_O_eV": 0.4}, "from_the_chosen_site_Å": 5.3, "film's_change": {"furthest_move": "O by 3.06 Å", "move_over_0.5_Å": "3 O and 1 In", "bonds_broken": "4 In–O and 1 Ti–O", "bonds_made": "6 In–O"}, "atoms_within_3.5_Å_xyz": "O 0.98 1.42 -0.14; Ti 0.28 1.23 1.63; In 0.48 0.96 -2.12; O -1.44 1.58 1.19; In -1.02 -1.98 -1.03; O 0.07 -2.40 0.72; O -2.55 -0.77 -0.42; O 2.18 0.13 1.65; O -0.13 -0.98 -2.60; O -0.30 -0.09 2.95; O -1.52 1.71 -2.00; In -2.84 1.27 -0.47; O 2.76 -0.31 -1.56; In 1.99 -2.02 1.74; In 3.24 1.17 -0.10", "formation_energy_eV": {"r²SCAN": 2.09, "HSE06": 2.12, "DD-PBE0": 2.7, "HISS": 3.06, "HSE06, relaxed": 2.17}, "of_which_the_images'_correction_in_r²SCAN_eV": 0.27, "formation_energy_at_the_chosen_site,_before_it_settles_eV": {"r²SCAN": 3.8, "HSE06": 3.84, "DD-PBE0": 4.42, "HISS": 4.85, "HSE06, relaxed": 3.77}}, {"charge": "+1", "starting_structures": "4, of which 1 gave electrons to the conduction band", "trapped_electrons": {"of_the_highest_filled_level": "In with 5 O has 14% (and gains 0.25 e), In with 5 O has 10% (and gains 0.16 e), In with 5 O has 7% (and gains 0.14 e)", "closest_of_those_metals": "In–In at 3.27 Å, against 3.23 in the perfect film"}, "film's_change": {"furthest_move": "In by 0.38 Å", "bonds_broken": "1 In–O", "bonds_made": "1 In–O"}, "trapped_electrons'_Kohn–Sham_level_eV": {"r²SCAN": -0.35, "HSE06": -0.69, "DD-PBE0": -1.27, "HISS": -1.04, "HSE06, relaxed": -0.74}, "formation_energy_eV": {"r²SCAN": 3.77, "HSE06": 3.68, "DD-PBE0": 3.98, "HISS": 4.43, "HSE06, relaxed": 3.66}, "of_which_the_images'_correction_in_r²SCAN_eV": 0.09}, {"charge": "0", "starting_structures": "33", "trapped_electrons": {"of_the_highest_filled_level": "In with 4 O has 37% (and gains 0.95 e)"}, "film's_change": {"furthest_move": "O by 1.69 Å", "move_over_0.5_Å": "3 O", "bonds_broken": "2 In–O and 1 Ti–O", "bonds_made": "3 In–O"}, "atoms_within_3.5_Å_xyz": "In -1.03 1.06 1.30; O 0.79 0.52 -1.88; In 1.83 1.06 -0.08; In -1.26 0.28 -1.91; O 2.21 -0.54 1.18; O -2.60 0.97 -0.49; In 1.28 -2.37 0.94; O 1.23 2.27 1.68; O 1.46 -2.58 -1.21; O -1.18 3.17 0.52; O -2.19 -1.66 -2.11", "trapped_electrons'_Kohn–Sham_level_eV": {"r²SCAN": -0.48, "HSE06": -0.9, "DD-PBE0": -1.5, "HISS": -1.28, "HSE06, relaxed": -1.04}, "formation_energy_eV": {"r²SCAN": 3.32, "HSE06": 2.86, "DD-PBE0": 2.88, "HISS": 3.14, "HSE06, relaxed": 2.82}}], "level_(+2/0)_from_the_conduction_edge_eV": {"r²SCAN": 0.62, "HSE06": 0.37, "DD-PBE0": 0.09, "HISS": 0.04, "HSE06, relaxed": 0.33}, "stable_charge_at_the_conduction_edge,_before_any_hop": {"r²SCAN": "+2", "HSE06": "+2", "DD-PBE0": "+2", "HISS": "+2", "HSE06, relaxed": "+2"}, "those_methods_agree_on_it": true, "levels_with_every_charge_at_the_chosen_site_eV": {"(+2/0)": {"r²SCAN": -0.24, "HSE06": -0.49, "DD-PBE0": -0.77, "HISS": -0.85, "HSE06, relaxed": -0.47}, "(+2/+1)": {"r²SCAN": -0.04, "HSE06": -0.16, "DD-PBE0": -0.44, "HISS": -0.42, "HSE06, relaxed": -0.11}, "(+1/0)": {"r²SCAN": -0.44, "HSE06": -0.82, "DD-PBE0": -1.1, "HISS": -1.29, "HSE06, relaxed": -0.84}}, "correlation_energy_U_there,_the_second_electron's_level_less_the_first's_eV": {"r²SCAN": -0.41, "HSE06": -0.66, "DD-PBE0": -0.66, "HISS": -0.87, "HSE06, relaxed": -0.74}, "notes": ["At charge +1, in r²SCAN, the highest filled level lies over the conduction edge or within 0.6 eV of it, so in a larger cell the band may take its electrons."], "note_on_the_runs": "A run of rough relaxations has up to four, with the time of all and the steps of the longest.", "run_times": ["rough r²SCAN relaxations of a search, in our DFT code, 31 runs (154 to 155 atoms): 56 to 3,894 s each on 4 vCPUs (AMD EPYC, Intel Xeon).", "relaxations with a learned potential, and not DFT, 2 runs (154 atoms): 6 to 11 s each on one shared H100.", "r²SCAN relaxation and single point, in our DFT code, 5 runs (154 to 155 atoms): 218 to 980 s each on 8 vCPUs (AMD EPYC, Intel Xeon).", "single points in HSE06, DD-PBE0, HISS, with the search for lower states, in our DFT code, 5 runs (154 to 155 atoms): 39 to 91 s each on one H100.", "HSE06 relaxation and single point, in our DFT code, 5 runs (154 to 155 atoms): 21 to 48 s each on one H100.", "the molecule O₂ in each method, in our DFT code (2 atoms): 331 s on 8 vCPUs (AMD EPYC 9755).", "r²SCAN force constants by finite differences, in our DFT code (155 atoms): 174 s on 8 vCPUs (AMD EPYC).", "single points in r²SCAN, HSE06, DD-PBE0, HISS, with the search for lower states, in our DFT code (155 atoms): 115 s on one H100.", "single points in HSE06, with the search for lower states, in our DFT code (155 atoms): 37 s on one H100."]}